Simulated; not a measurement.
{"formula": "Ni14RhAu", "space_group": "Amm2", "property": "Bader charges", "method": {"name": "r²SCAN, with Bader's analysis of the density", "program": "our DFT code", "known_error": "In our tests on over 100 crystals, our DFT code's and VASP's mean charges of an element differed by 0.01 e in the median, and by about 0.3 e at most, in perchlorates, where our DFT code's match a calculation with all the electrons."}, "notes": ["Sites are numbered by element in the order of the structure's list, and are given only where an element's atoms differ by 0.05 e or more.", "A Bader charge is not an oxidation state: in a salt it's usually smaller, and in an alloy it also counts how the atoms share the space.", "Our own script averages the atoms' charges, and gives any maximum of the density on a bond between two like atoms of a non-metal or metalloid to those atoms.", "Electrons between the atoms, as in an electride, count as an atom's unless the density has a maximum there.", "The values leave out spin–orbit coupling.", "The remaining notes are on the crystal's structure and ground state.", "r²SCAN can give a metal moments that are too large, or that the real one lacks, and can choose the wrong order."], "values": {"mean_charges_e": {"Ni": 0.06, "Rh": -0.26, "Au": -0.53}, "charges_of_unlike_sites_e": {"Ni1": -0.03, "Ni2": -0.04, "Ni3": 0.1, "Ni4": 0.05, "Ni5": -0.02, "Ni6": 0.13, "Ni7": 0.08}, "mean_basin_volumes_Å3": {"Ni": 10.8, "Rh": 14.1, "Au": 15.9}}, "structure": {"cell": {"a": 8.201, "b": 5.105, "c": 8.67}, "sites": [["Ni", "2a", 0, 0, 0], ["Ni", "2a", 0, 0, 0.5007], ["Ni", "4c", 0.2411, 0, 0.1652], ["Ni", "4c", 0.2459, 0, 0.6674], ["Ni", "4d", 0, 0.2486, 0.7495], ["Ni", "4e", 0.5, 0.2491, 0.5869], ["Ni", "8f", 0.2395, 0.2469, 0.9203], ["Rh", "2b", 0.5, 0, 0.8383], ["Au", "2b", 0.5, 0, 0.3373]], "relaxed_in": "r²SCAN", "starting_structure": "a calculated one from the Alexandria database"}, "ground_state": {"method": "r²SCAN", "program": "our DFT code", "energy_above_hull_meV_per_atom": 75, "magnetic_order": "ferromagnetic"}, "run_times": {"this_property": ["Our DFT code, r²SCAN single point with Bader charges (16 atoms, 1,200 k-points, spin-polarised): 22 min on 16 vCPUs (Intel Xeon)."]}}